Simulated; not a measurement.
{"formula": "NaTi2(PO4)3", "space_group": "R-3c", "property": "Seebeck coefficient against doping and temperature", "of": {"carriers": "electrons"}, "method": {"name": "Boltzmann equation at a constant relaxation time, on r²SCAN's bands with spin–orbit coupling", "program": "The DFT code and BoltzTraP2 26.3.1", "known_error": "In our only tests with gaps over 1 eV in r²SCAN, on three oxides and TiCoSb, whose gaps reach 2.2 eV, it fell short of all 14 measured coefficients, typically by a third."}, "notes": ["BoltzTraP2 interpolated the bands from 19 k-points that symmetry leaves distinct, and misses further points near the edges by about 4 meV.", "Each mass is that of one parabolic band with as many electrons and the same conductivity or Seebeck coefficient.", "The values without an axis are for grains of all orientations side by side.", "While one sign of carrier conducts, the coefficient depends on how the relaxation time changes with energy, and not on its length. The second set of values has scattering in proportion to the density of states, which in doped crystals missed measurements by more, nearly always falling short, and sometimes had the wrong sign.", "Doping only moves the Fermi level in the static crystal's bands, which is crude at 10²¹ per cm³. Phonon drag and polarons are left out, and whether the crystal can be so doped or so heated isn't calculated.", "The remaining notes are on the crystal's structure and ground state.", "The gap in r²SCAN is typically 20 to 30% too narrow, by our tests."], "caution": "Some of these results are doubtful; see the notes after them.", "structure": {"cell": {"a": 8.541, "c": 21.722}, "sites": [["Na", "6b", 0, 0, 0], ["Ti", "12c", 0, 0, 0.1441], ["P", "18e", 0.2877, 0, 0.25], ["O", "36f", 0.0187, 0.1952, 0.1923], ["O", "36f", 0.0269, 0.1914, 0.913]], "relaxed_in": "r²SCAN", "starting_structure": "a calculated one from the Materials Project"}, "values": {"net_doping_per_cm3": [1e+18, 1e+19, 1e+20, 1e+21], "seebeck_coefficient_microvolt_per_K": {"300 K": [-763, -565, -366, -170], "600 K": [-845, -647, -449, -254], "900 K": [-884, -685, -487, -290]}, "seebeck_coefficient_with_scattering_by_density_of_states_microvolt_per_K": {"300 K": [-753, -554, -356, -163], "600 K": [-848, -650, -452, -259], "900 K": [-891, -693, -494, -298]}, "seebeck_coefficient_by_axis_microvolt_per_K": {"a": {"300 K": [-760, -562, -364, -168], "600 K": [-841, -642, -444, -249], "900 K": [-880, -681, -483, -286]}, "c": {"300 K": [-768, -570, -372, -173], "600 K": [-854, -656, -458, -264], "900 K": [-890, -692, -494, -296]}}, "conductivity_over_relaxation_time_1e18_per_ohm_m_s": {"300 K": [0.0015, 0.015, 0.15, 1.3], "600 K": [0.00099, 0.0099, 0.098, 0.93], "900 K": [0.00082, 0.0082, 0.082, 0.8]}, "conductivity_over_relaxation_time_by_axis_1e18_per_ohm_m_s": {"a": {"300 K": [0.0015, 0.015, 0.15, 1.3], "600 K": [0.00096, 0.0096, 0.096, 0.9], "900 K": [0.00078, 0.0078, 0.078, 0.76]}, "c": {"300 K": [0.0015, 0.015, 0.15, 1.3], "600 K": [0.001, 0.01, 0.1, 0.99], "900 K": [0.0009, 0.009, 0.09, 0.88]}}, "fermi_level_above_the_conduction_band_bottom_eV": {"300 K": [-0.19, -0.13, -0.07, -0.01], "600 K": [-0.43, -0.31, -0.19, -0.06], "900 K": [-0.67, -0.49, -0.31, -0.13]}, "conductivity_mass_in_electron_masses": {"300 K": [18, 18, 19, 22], "600 K": [28, 28, 29, 30], "900 K": [34, 34, 34, 35]}, "seebeck_mass_in_electron_masses": {"300 K": [8.1, 8.1, 8.0, 7.3], "600 K": [7.6, 7.6, 7.6, 7.6], "900 K": [6.8, 6.8, 6.8, 6.7]}, "highest_power_factor_over_relaxation_time_1e10_W_per_m_K2_s": {"300 K": 3.8, "600 K": 6.0, "900 K": 6.7}, "doping_at_that_power_factor_per_cm3": {"300 K": 8e+20, "600 K": 1e+21, "900 K": 1e+21}, "seebeck_coefficient_at_that_power_factor_microvolt_per_K": {"300 K": -192, "600 K": -254, "900 K": -290}, "gap_of_these_bands_eV": 2.97}, "ground_state": {"method": "r²SCAN", "program": "dft", "energy_above_hull_meV_per_atom": 0, "magnetic_order": "none"}, "notes_on_the_results": {"notes": ["The electrons are so heavy that they may hop rather than move in bands, which the calculation assumes.", "The bands have a gap of 2.97 eV, against a gap of 2.97 eV without spin–orbit coupling.", "Within 0.3 eV of their bottom, the conduction bands have minima at a point near k = (0.18, 0.17, 0.02) (one valley), at the zone-boundary point k = (0.5, 0, 0.5) (one valley, 0.06 eV higher), at Γ (one valley, 0.08 eV higher), at Γ (one valley, 0.10 eV higher) and further off at other points. Here k is in the reciprocal axes of the conventional cell. Valleys with a barrier of under 15 meV between them count as one.", "The highest power factor is sought among the dopings of 10¹⁷ to 10²¹ per cm³ that give the coefficient the carriers' own sign, and leave the Fermi level within 0.5 eV of the gap. At 600 and 900 K it is still rising at one of those limits.", "The remaining notes are on the crystal's structure and ground state.", "Learned potentials relaxed some other structures of this formula and put them higher, and DFT didn't calculate them, so one may still be lower."]}, "run_times": {"this_property": ["r²SCAN+SOC single point with band energies, 2 runs (36 atoms, 3×3×3 k-mesh): 36 s (bands at 16 k-points) and 38 s (bands at 35 k-points) on 16 vCPUs (Intel Xeon).", "BoltzTraP2, band interpolation and Boltzmann transport (36 atoms, 24 bands, 19 irreducible k-points): 4 s on 4 vCPUs (Intel Xeon).", "BoltzTraP2, band interpolation and search for valleys (36 atoms, 24 bands, 19 irreducible k-points): 2 s on 4 vCPUs (Intel Xeon).", "Together these used 20 vCPU-minutes."]}}